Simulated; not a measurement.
{"title": "Selective deposition: MoO₂Cl₂ [dichlorodioxomolybdenum] on a layer of the inhibitor SiMe₃(NMe₂) [(dimethylamino)trimethylsilane] on Si₀.₅Ge₀.₅(100), with OH on each dimer's Si and H on its Ge, on alternate sides of the row", "layer": {"each_molecule_binds_by": "SiMe₃(NMe₂) + H* → SiC₃H₉* + C₂H₇N", "molecules_in_the_full_cell": 4, "molecules_per_nm2": 3.3, "note": "The layer is taken as given here, whether or not it would form and last at a process's temperature."}, "notation": "A star marks what is bound to the surface, and an inhibitor's group is written as its formula in square brackets.", "series": [{"series": "Selective deposition: MoO₂Cl₂ [dichlorodioxomolybdenum] on a layer of SiMe₃(NMe₂) [(dimethylamino)trimethylsilane] on each surface", "what_changes": "the surface"}, {"series": "Selective deposition: each precursor on a layer of SiMe₃(NMe₂) [(dimethylamino)trimethylsilane] on Si₀.₅Ge₀.₅(100), with OH on each dimer's Si and H on its Ge, on alternate sides of the row", "what_changes": "the precursor"}, {"series": "Selective deposition: MoO₂Cl₂ [dichlorodioxomolybdenum] on a layer of each inhibitor on Si₀.₅Ge₀.₅(100), with OH on each dimer's Si and H on its Ge, on alternate sides of the row", "what_changes": "the inhibitor"}], "method": {"slab": "The slab was cut from the bulk crystal, with 7 atomic layers and an H-capped back. The lowest 2 layers and their H are held. The best arrangements from annealing with the learned potential PET-MAD-S were at most 0.01 eV lower in DFT. Learned potentials proposed the layer's packing. For this record DFT relaxed all but the 32 held atoms of the slab's 132 (Ge₂₈Si₃₂C₁₂H₅₆O₄), in a periodic cell of 11.07 by 11.07 Å at 90° (1.22 nm²) that is 30 Å high. Those atoms and that height are the full layer's.", "dft": "Plane-wave PAW DFT, with a cutoff of 540 eV (around which the plane waves fade out), a 2×2 mesh of k-points shifted from Γ by 0.5 and 0.5 of a step, Gaussian smearing of 0.01 eV and a dipole correction. Each gas is one molecule in a box, at the same cutoff. Structures were converged on r²SCAN+rVV10's own forces, to 0.05 eV/Å, or at worst 0.1, unless a doubt says otherwise, by our optimiser, in which a learned potential only chooses the next point. Each energy is then a single point with a search for lower electronic states, magnetic ones included. The values in HSE06-D3(BJ), optB88-vdW and rev-vdW-DF2 are such single points on r²SCAN+rVV10's structures, and not those methods' own minima or saddles.", "search": "The structures were proposed by the potential PET-MAD (PET-MAD-S 1.6, learned from r²SCAN without spin), with D3(BJ) added. For binding, the whole precursor was dropped on the layer from up to 32 starts, and the lowest were briefly annealed with the layer. A reaction's own start counts as bound too, unless the potential's way in to it has a hump that would hinder it. A lower start behind such a hump is noted, or listed as a reaction if it binds by over 1.8 eV. Each search's energies count from the lowest, in DFT, of a few forms of the layer alone, among them any lower one that it had itself made. These reactions were searched, unless a note says otherwise: the sort that is fastest on the clean face and up to two others, at the roomiest places that the layer leaves, and the likeliest of a few sorts of attack on the inhibitor. For each, the precursor was lowered into the layer from up to 32 starts, held with its bonds half made, and annealed. The lowest structures were climbed to saddles, or scanned along those bonds. Where the top was low, the precursor was also drawn back out by stages, to look for a higher point on its way in. DFT then converged the best path's top and its products, but didn't follow the path between them. A saddle has a negative curvature in DFT along the reacting bonds, and may have soft unstable motions besides. Where none was reached, the top is a structure that springs held, without the springs' energy, which can lie above or below the true saddle. Where the way in has a top too, the values are for the one whose free energy at 500 K is estimated to be higher, and each rate takes whichever is higher by its own method and temperature. A second learned potential also annealed some of the best structures, and its structure is used where DFT found that clearly lower. A lower pose or path, or another reaction altogether, may exist.", "warnings": "The optimiser's points go through the program's interface for dynamics, which can warn of a trajectory's energy whenever the search jumps to an unrelated structure. A real change of electronic state at a given structure shows against its single point, and is then listed as a doubt.", "states": "All of these are r²SCAN+rVV10's, unless a key names another method. An atom's number is its place in the cell, and a bonded neighbour is any atom within about 1.3 times the sum of the covalent radii, which at a saddle can be a mere contact. Energies count from the surface before the step, with any arriving gas far away. Bader's charges are left out where their basins were doubtful, and on a slab with covalent bonds between like atoms, where their signs can mislead. Löwdin's are on another scale, and are too positive by the electrons that their orbitals miss, as their mean shows. Atoms' moments are Hirshfeld's. A slab's gap and edges are those of the whole thin slab at its k-points, surface states and underside included, so they aren't the material's own. Those points omit Γ, so they can overstate even the slab's gap, and serve only to compare states. The dipole is the whole cell's, and is positive where its positive end is on top. The room above a site is the mean distance to the inhibitors' nearest heavy atom from points 1.5, 3 and 4.5 Å above it, each counted up to 6 Å. Positions are those of the precursor and the atoms that hold it, with the vacuum along +z.", "rates": "Rates are by transition-state theory, from each named method's energies on r²SCAN+rVV10's structures, with a value for each temperature. The spread is the range of the methods' logarithms. rev-vdW-DF2 and optB88-vdW are close kin, so their agreement shows little. Gases are ideal, with their translation, rigid rotation, symmetry number and spin. Calculated vibrations are r²SCAN+rVV10's harmonic ones, of the whole molecule and of the surface's light atoms that it engages. A small imaginary one counts as real, and any under 50 cm⁻¹ is raised to that. Vibrations from the clean face are r²SCAN+rVV10's harmonic ones for the same sort of state without the inhibitor, so they leave out any entropy that crowding takes. Estimated vibrations come from a rule of ours, which turns a gas's rigid motions into soft vibrations and is fitted to calculated ones, so their prefactors are only typical ones. On 919 calculated states, most of them outside that fit, it misses the free energy's thermal part by 12% on average (about 13-fold in a rate at 280 °C), and by far more with bulky ligands, so it's shifted to match a like calculated state where there is one. Every site is taken to cover 0.2 nm², to match the calculated one, to ignore its neighbours and to trap each molecule that strikes it while it's empty. Desorption follows from that by detailed balance. “At once” marks a constant over kT/h, about 10¹³ s⁻¹, where this theory fails and no spread is given. A reaction's rate is how fast an unreacted site is converted for good, if that were its only reaction. A product can fall back until its by-product leaves, or until a further step uses it up, which is assumed to take a second. Only the time that a site spends unreacted is counted, so a rate can exceed that step's. The rate includes the wait for a molecule, so it can't exceed the collisions, and methods that all reach that limit may still differ on the barrier. Tunnelling, other conformers and a weakly bound molecule's free gliding are left out, so the spread isn't the whole error. These are single steps on an ideal face, and not rates of growth."}, "known_errors": ["This method's transition states missed our check against measurements: r²SCAN+rVV10 put 18 of 19, mostly of small molecules on silicon and metals, lower against the gas than experiments do, and was off by 0.38 eV on average (76% of their mean size, or 3.7 decades in a rate at 250 °C), and rev-vdW-DF2 by 0.30 eV (59%). A second check judged r²SCAN+rVV10's mean errors by pass marks that we fixed beforehand. Its measurements are mostly of small molecules, and its desorptions mostly of weakly bound ones, near 200 K. The 55 free-energy barriers to desorption from metals were 22% off, mostly too high, which passes, but is no better than guessing one value for all (rev-vdW-DF2 was 30% off, mostly too low, and misses). Without Au and Ag r²SCAN+rVV10's error is 32%, which would miss. The 31 on bare oxides and graphite were 18% off, which passes (rev-vdW-DF2 was 29% off, and misses). The 20 prefactors of desorption were 1.5 decades off, mostly too high, which only just passes, but is no better than guessing one value for all. The 16 free-energy barriers to a first reaction on metals were 26% off, mostly too low, which misses (rev-vdW-DF2 was 26% off, mostly too low, and misses). The 14 free-energy barriers to a layer's decomposition on metals were 51% off, mostly too high, which misses, and is no better than guessing one value for all (rev-vdW-DF2 was 50% off, and misses). The worst was four times too high, in a perfect layer that left its fragments no free site, and 3 more layers gave no value. The 10 chances that a precursor reacts at a collision were 4.2 decades off, too high in 8, which misses, and is no better than guessing one value for all (rev-vdW-DF2 was 4.0 decades off, too high in 8, and misses). About half of those references are our estimates from the dose that saturates a face, whereas the calculation is for its best site. The 12 chances that H₂ or CH₄ reacts at a collision with a metal were 1.6 decades off, too high in 12, which passes (rev-vdW-DF2 was 1.0 decades off, too high in 10, and passes). The 43 full layers' densities were 27% off, which misses. On metals the outcome was right for 42 of 43 molecules that react on heating, and 18 of 27 that leave whole, which misses. Another 5 of its slowest cases hadn't ended. No rate was checked for a precursor of Mo, Ru or Hf, on a native oxide, or for any precursor on a layer.", "The layer is one packing in a small periodic cell, on an ideal slab, and a missing molecule repeats in every cell. A real layer has a range of gaps, and boundaries and dirt, and can spread aside to make room. A co-reactant can also change it, as by hydrolysing a silane's remaining ligands. So these numbers don't say whether a real film grows. No barrier in a layer has been checked against a measurement.", "Forty cases on layers were searched again, from another seed and with twice the effort. In r²SCAN+rVV10, 76 bound states moved by 0.06 eV on average (5% of the binding), and three were lower by 0.2 to 0.9 eV. 126 reactions' tops moved by 0.15 eV (13% of their mean distance from the gas's level): 12 were lower by 0.2 to 1.3 eV, and 14 higher by 0.2 to 1.0. So the fastest rate at 250 °C moved over a hundredfold on 17 of 75 faces. Both searches share their potentials and their rules for sites, and can miss the same path.", "Outside the rates, energies are electronic ones, extrapolated to no smearing, with no zero-point, thermal or entropy terms and no spin–orbit coupling. They hold for this slab and coverage, and the slab's size wasn't varied for this case.", "These are calculated steps on ideal slabs, and no forecast of whether or where a film grows, even where the methods agree. A rule that we built on such steps called 22 of 50 published cases of selective deposition rightly (44%), where always saying “no selectivity” gets 25."], "doubts": ["The alloy is one random arrangement, with each layer half Ge and every dimer Si–Ge, whereas Ge gathers at a real face."], "on_the_full_layer": {"doubts": ["Some of these results are doubtful; see the notes after them."], "the_layer_alone": {"room_above_the_roomiest_site_Å": 2.9, "loewdin_charges_e": {"mean of all atoms": 0.03}, "gap_eV": {"r²SCAN+rVV10": 1.51, "HSE06-D3(BJ)": 1.92}, "band_edges_from_the_vacuum_eV": {"r²SCAN+rVV10": {"highest_filled": -4.34, "lowest_empty": -2.84}, "HSE06-D3(BJ)": {"highest_filled": -4.59, "lowest_empty": -2.67}}, "dipole_e_Å": 0.47}, "binding": {"value": {"quantity": "adsorption energy of the whole precursor, which is negative where it binds", "eV": {"r²SCAN+rVV10": -0.43, "HSE06-D3(BJ)": -0.47, "optB88-vdW": -0.54, "rev-vdW-DF2": -0.36}, "agreement": "The slab's 4 methods with dispersion agree on the sign, and span 0.18 eV, or 42% of r²SCAN+rVV10's value."}, "held_by": "no bond or hydrogen bond, going by distances", "shortest_distances_Å": {"its O to an inhibitor's H": 2.58}, "height_of_its_Mo_above_the_undisturbed_layer's_highest_heavy_atom_Å": 2.0}, "reactions": [{"sort": "a reaction in which the face's Si–Ge bond parts", "equation": "MoO₂Cl₂ → MoOCl₂(H)* + O*, with what it took from the face in brackets"}, {"sort": "an attack across the Si–O bond that anchors the inhibitor", "equation": "O–[C₃H₉Si]* + MoO₂Cl₂ → O–MoOCl₂(O[C₃H₉Si])*", "outcome": "DFT converged a saddle, which in the learned potential leads from the whole precursor to the products. On the way in between the inhibitors, the potential found no hump that lay above both its own top of the reaction and a level 1.1 eV under the gas.", "values": [{"quantity": "energy of the saddle, from the layer and the gas apart", "eV": {"r²SCAN+rVV10": 1.8, "HSE06-D3(BJ)": 1.79, "optB88-vdW": 1.8, "rev-vdW-DF2": 1.93}, "agreement": "The slab's 4 methods with dispersion agree on the sign, and span 0.14 eV, or 8% of r²SCAN+rVV10's value."}, {"quantity": "barrier, from the bound precursor to the saddle", "eV": {"r²SCAN+rVV10": 2.22, "HSE06-D3(BJ)": 2.25, "optB88-vdW": 2.34, "rev-vdW-DF2": 2.3}, "agreement": "The slab's 4 methods with dispersion span 0.12 eV, or 5% of r²SCAN+rVV10's value."}, {"quantity": "reaction energy with all the products on the surface, from the layer and the gas apart", "eV": {"r²SCAN+rVV10": 0.69, "HSE06-D3(BJ)": 0.73, "optB88-vdW": 0.69, "rev-vdW-DF2": 0.86}, "agreement": "The slab's 4 methods with dispersion agree on the sign, and span 0.17 eV, or 25% of r²SCAN+rVV10's value."}], "notes": ["HSE06-D3(BJ)'s values are less sure, since the program warned of the reaction's top (dispersion reference change)."], "states": [{"state": "the reaction's top", "energy_eV": 1.8, "lengths_Å": {"Si94–O134": 1.96, "Mo133–O79": 2.07, "Si94–O79": 1.91}, "height_of_its_Mo_above_the_undisturbed_layer's_highest_heavy_atom_Å": -1.7, "bonded_neighbours_Å": {"O79": "Si55 1.66, Si94 1.91, Mo133 2.07", "Si94": "C103 1.86, C95 1.88, C99 1.89, O79 1.91, O134 1.96", "Mo133": "O135 1.69, O134 1.76, O79 2.07, Cl137 2.31, Cl136 2.34, Ge54 3.19", "O134": "Mo133 1.76, Si94 1.96"}, "loewdin_charges_e": {"O79": -0.74, "Si94": 1.35, "Mo133": 1.54, "O134": -0.51, "mean of all atoms": 0.03}, "gap_eV": {"r²SCAN+rVV10": 0.1, "HSE06-D3(BJ)": 0.4}, "dipole_e_Å": 0.02}, {"state": "the products on the surface", "energy_eV": 0.69, "lengths_Å": {"Si94–O134": 1.69, "Mo133–O79": 1.9, "Si94–O79": 3.13}, "height_of_its_Mo_above_the_undisturbed_layer's_highest_heavy_atom_Å": -1.1, "bonded_neighbours_Å": {"O79": "Si55 1.68, Mo133 1.90", "Si94": "O134 1.69, C103 1.86, C99 1.86, C95 1.88", "Mo133": "O135 1.67, O134 1.84, O79 1.90, Cl136 2.31, Cl137 2.34", "O134": "Si94 1.69, Mo133 1.84"}, "loewdin_charges_e": {"O79": -0.69, "Si94": 1.36, "Mo133": 1.6, "O134": -0.63, "mean of all atoms": 0.03}, "gap_eV": {"r²SCAN+rVV10": 0.25, "HSE06-D3(BJ)": 0.59}, "dipole_e_Å": 0.12}]}], "not_searched": ["The layer leaves no site for exchange of its Cl with the face's O–H.", "The clean face's reaction Ge–H* + MoO₂Cl₂ → Ge–MoO₂Cl* + HCl wasn't searched here.", "The clean face's reaction O–H* + MoO₂Cl₂ → O–MoOCl₂(OH)* wasn't searched here.", "The clean face's reaction MoO₂Cl₂ → MoO₂Cl* + Cl*, opening one of the face's Si–Ge bonds wasn't searched here.", "The clean face's reaction Ge–H* + MoO₂Cl₂ → Ge–(MoO₂Cl₂·H)* wasn't searched here."], "rates": {"celsius": [250, 400, 550], "gas_pressure_Pa": 10, "log10_collisions_with_a_site_per_second": [4.2, 4.2, 4.1], "the_whole_molecule": {"vibrations": "estimated", "entropy_of_adsorption_J_per_mol_K_at_400_C_and_1_bar": -163, "desorption": {"log10_rate_constant_per_second": {"r²SCAN+rVV10": ["at once", "at once", "at once"], "rev-vdW-DF2": ["at once", "at once", "at once"], "optB88-vdW": [12.6, "at once", "at once"], "HSE06-D3(BJ)": ["at once", "at once", "at once"]}}, "log10_share_of_sites_taken_if_it_did_not_react": {"r²SCAN+rVV10": [-9.5, -10.2, -10.6], "rev-vdW-DF2": [-10.1, -10.6, -11.0], "optB88-vdW": [-8.4, -9.3, -9.9], "HSE06-D3(BJ)": [-9.1, -9.9, -10.3], "spread": [1.7, 1.3, 1.1]}}, "reactions": [{"equation": "MoO₂Cl₂ → MoOCl₂(H)* + O*, with what it took from the face in brackets"}, {"equation": "O–[C₃H₉Si]* + MoO₂Cl₂ → O–MoOCl₂(O[C₃H₉Si])*, where the inhibitor's group is in square brackets", "note": "By r²SCAN+rVV10 at 250 °C its product mostly falls back, so its rate rests on the assumed further step, and would be higher if that is quicker.", "vibrations": "estimated", "over_its_transition_state_from_the_bound_molecule": {"log10_prefactor_per_second_at_400_C": 11.3, "log10_rate_constant_per_second": {"r²SCAN+rVV10": [-10.0, -5.3, -2.2], "rev-vdW-DF2": [-10.7, -5.8, -2.7], "optB88-vdW": [-11.1, -6.1, -2.9], "HSE06-D3(BJ)": [-10.3, -5.5, -2.4], "spread": [1.1, 0.8, 0.7]}}, "log10_rate_per_site_per_second_if_it_were_the_only_reaction": {"r²SCAN+rVV10": [-21.5, -19.9, -18.9], "rev-vdW-DF2": [-23.1, -21.2, -20.0], "optB88-vdW": [-21.5, -20.0, -18.9], "HSE06-D3(BJ)": [-21.9, -20.2, -19.2], "spread": [1.6, 1.3, 1.1]}}]}, "notes_on_the_results": {"doubts": ["D3's coefficients for Mo switch near these structures, by a step of about 0.13 eV for each such atom, so HSE06-D3(BJ)'s values are less sure."]}}, "on_the_layer_with_one_molecule_missing": {"doubts": ["Some of these results are doubtful; see the notes after them."], "the_layer_alone": {"room_above_the_roomiest_site_Å": 3.8, "loewdin_charges_e": {"mean of all atoms": 0.03}, "gap_eV": {"r²SCAN+rVV10": 1.51, "HSE06-D3(BJ)": 1.92}, "band_edges_from_the_vacuum_eV": {"r²SCAN+rVV10": {"highest_filled": -4.42, "lowest_empty": -2.91}, "HSE06-D3(BJ)": {"highest_filled": -4.66, "lowest_empty": -2.74}}, "dipole_e_Å": 0.42}, "binding": {"value": {"quantity": "adsorption energy of the whole precursor, which is negative where it binds", "eV": {"r²SCAN+rVV10": -0.84, "HSE06-D3(BJ)": -0.95, "optB88-vdW": -0.88, "rev-vdW-DF2": -0.66}, "agreement": "The slab's 4 methods with dispersion agree on the sign, and span 0.29 eV, or 35% of r²SCAN+rVV10's value."}, "held_by": "bonding of its Mo to the face's O", "shortest_distances_Å": {"its Mo to the face's O": 2.31}, "height_of_its_Mo_above_the_undisturbed_layer's_highest_heavy_atom_Å": -0.8}, "reactions": [{"sort": "exchange of its Cl with the face's O–H", "equation": "O–H* + MoO₂Cl₂ → O–MoO₂Cl* + HCl", "outcome": "DFT converged a saddle, which in the learned potential leads from the whole precursor to the products. On the way in between the inhibitors, the potential found no hump that lay above both its own top of the reaction and a level 1.1 eV under the gas.", "values": [{"quantity": "energy of the saddle, from the layer and the gas apart", "eV": {"r²SCAN+rVV10": -0.12, "HSE06-D3(BJ)": -0.21, "optB88-vdW": -0.23, "rev-vdW-DF2": -0.02}, "agreement": "The slab's 4 methods with dispersion agree on the sign, and span 0.21 eV, or 175% of r²SCAN+rVV10's value."}, {"quantity": "barrier, from the bound precursor to the saddle", "eV": {"r²SCAN+rVV10": 0.72, "HSE06-D3(BJ)": 0.73, "optB88-vdW": 0.65, "rev-vdW-DF2": 0.64}, "agreement": "The slab's 4 methods with dispersion span 0.09 eV, or 12% of r²SCAN+rVV10's value."}, {"quantity": "that top less the same reaction's on the clean face, each from its own reactants apart, in its own cell and at its own best site, which needn't be the same one", "eV": {"r²SCAN+rVV10": 0.13, "HSE06-D3(BJ)": 0.12, "optB88-vdW": 0.07, "rev-vdW-DF2": 0.17}, "agreement": "The slab's 4 methods with dispersion agree on the sign, and span 0.10 eV, or 77% of r²SCAN+rVV10's value."}, {"quantity": "reaction energy with all the products on the surface, from the layer and the gas apart", "eV": {"r²SCAN+rVV10": -0.32, "HSE06-D3(BJ)": -0.44, "optB88-vdW": -0.44, "rev-vdW-DF2": -0.2}, "agreement": "The slab's 4 methods with dispersion agree on the sign, and span 0.24 eV, or 75% of r²SCAN+rVV10's value."}, {"quantity": "reaction energy with its last product in the gas, from the layer and the gas apart", "eV": {"r²SCAN+rVV10": -0.15, "HSE06-D3(BJ)": -0.32, "optB88-vdW": -0.28, "rev-vdW-DF2": -0.12}, "agreement": "The slab's 4 methods with dispersion agree on the sign, and span 0.20 eV, or 133% of r²SCAN+rVV10's value."}], "states": [{"state": "the reaction's top", "energy_eV": -0.12, "lengths_Å": {"H76–Cl124": 1.43, "Mo121–O75": 1.98, "O75–H76": 1.37, "Mo121–Cl124": 2.78}, "height_of_its_Mo_above_the_undisturbed_layer's_highest_heavy_atom_Å": -1.1, "bonded_neighbours_Å": {"O75": "Si51 1.70, Mo121 1.98", "H76": "Cl124 1.43", "Mo121": "O123 1.68, O122 1.68, O75 1.98, Cl125 2.28, Cl124 2.78", "Cl124": "H76 1.43, Mo121 2.78"}, "loewdin_charges_e": {"O75": -0.72, "H76": 0.27, "Mo121": 1.62, "Cl124": -0.26, "mean of all atoms": 0.03}, "gap_eV": {"r²SCAN+rVV10": 1.02, "HSE06-D3(BJ)": 1.61}, "dipole_e_Å": 0.03}, {"state": "the products on the surface", "energy_eV": -0.32, "lengths_Å": {"H76–Cl124": 1.29, "Mo121–O75": 1.87, "O75–H76": 2.78, "Mo121–Cl124": 3.07}, "height_of_its_Mo_above_the_undisturbed_layer's_highest_heavy_atom_Å": -1.1, "bonded_neighbours_Å": {"O75": "Si51 1.68, Mo121 1.87", "H76": "Cl124 1.29", "Mo121": "O123 1.69, O122 1.69, O75 1.87, Cl125 2.29", "Cl124": "H76 1.29"}, "loewdin_charges_e": {"O75": -0.72, "H76": 0.26, "Mo121": 1.64, "Cl124": -0.14, "mean of all atoms": 0.03}, "gap_eV": {"r²SCAN+rVV10": 1.38, "HSE06-D3(BJ)": 1.88}, "dipole_e_Å": 0.06}, {"state": "the surface without what leaves", "energy_eV": -0.15, "lengths_Å": {"Mo121–O75": 1.86}, "height_of_its_Mo_above_the_undisturbed_layer's_highest_heavy_atom_Å": -1.1, "bonded_neighbours_Å": {"O75": "Si51 1.69, Mo121 1.86", "Mo121": "O123 1.69, O122 1.69, O75 1.86, Cl125 2.27"}, "loewdin_charges_e": {"O75": -0.7, "Mo121": 1.67, "mean of all atoms": 0.03}, "gap_eV": {"r²SCAN+rVV10": 1.25, "HSE06-D3(BJ)": 1.75}, "dipole_e_Å": 0.09}], "positions_Å": {"the reaction's top": "Si51 4.93 11.53 15.07; O75 5.19 10.96 16.65; H76 5.89 9.81 16.91; Mo121 4.26 10.74 18.39; O122 3.02 11.84 18.13; O123 5.25 11.43 19.55; Cl124 6.02 8.68 17.77; Cl125 3.11 9.08 19.46"}}, {"sort": "a reaction in which the face's Si–Ge bond parts", "equation": "MoO₂Cl₂ → MoOCl₂(H)* + O*, with what it took from the face in brackets"}, {"sort": "an attack across the Si–O bond that anchors the inhibitor", "equation": "O–[C₃H₉Si]* + MoO₂Cl₂ → O–MoOCl₂(O[C₃H₉Si])*"}], "not_searched": ["The clean face's reaction Ge–H* + MoO₂Cl₂ → Ge–MoO₂Cl* + HCl wasn't searched here.", "The clean face's reaction O–H* + MoO₂Cl₂ → O–MoOCl₂(OH)* wasn't searched here.", "The clean face's reaction MoO₂Cl₂ → MoO₂Cl* + Cl*, opening one of the face's Si–Ge bonds wasn't searched here.", "The clean face's reaction Ge–H* + MoO₂Cl₂ → Ge–(MoO₂Cl₂·H)* wasn't searched here."], "rates": {"celsius": [250, 400, 550], "gas_pressure_Pa": 10, "log10_collisions_with_a_site_per_second": [4.2, 4.2, 4.1], "the_whole_molecule": {"vibrations": "estimated", "entropy_of_adsorption_J_per_mol_K_at_400_C_and_1_bar": -191, "desorption": {"log10_prefactor_per_second_at_400_C": 17.9, "arrhenius_activation_energy_eV_at_400_C": {"r²SCAN+rVV10": 0.83, "rev-vdW-DF2": 0.64, "optB88-vdW": 0.87, "HSE06-D3(BJ)": 0.93}, "log10_rate_constant_per_second": {"r²SCAN+rVV10": [9.9, 11.7, 12.8], "rev-vdW-DF2": [11.7, 13.1, "at once"], "optB88-vdW": [9.5, 11.4, 12.6], "HSE06-D3(BJ)": [8.9, 10.9, 12.2], "spread": [2.8, 2.2, null]}}, "log10_share_of_sites_taken_if_it_did_not_react": {"r²SCAN+rVV10": [-5.7, -7.6, -8.7], "rev-vdW-DF2": [-7.5, -8.9, -9.8], "optB88-vdW": [-5.3, -7.3, -8.5], "HSE06-D3(BJ)": [-4.7, -6.8, -8.1], "spread": [2.8, 2.1, 1.7]}}, "reactions": [{"equation": "O–H* + MoO₂Cl₂ → O–MoO₂Cl* + HCl", "vibrations": "calculated and from the clean face and estimated", "over_its_transition_state_from_the_bound_molecule": {"log10_prefactor_per_second_at_400_C": 13.2, "arrhenius_activation_energy_eV_at_400_C": {"r²SCAN+rVV10": 0.72, "rev-vdW-DF2": 0.64, "optB88-vdW": 0.66, "HSE06-D3(BJ)": 0.74}, "log10_rate_constant_per_second": {"r²SCAN+rVV10": [6.3, 7.8, 8.8], "rev-vdW-DF2": [7.0, 8.4, 9.3], "optB88-vdW": [6.9, 8.3, 9.2], "HSE06-D3(BJ)": [6.1, 7.7, 8.7], "spread": [0.9, 0.7, 0.6]}}, "log10_reverse_rate_constant_per_second": {"r²SCAN+rVV10": [11.1, 11.5, 11.7], "rev-vdW-DF2": [11.3, 11.6, 11.8], "optB88-vdW": [11.0, 11.4, 11.6], "HSE06-D3(BJ)": [10.9, 11.3, 11.5], "spread": [0.4, 0.3, 0.3]}, "desorption_of_its_by_product": "at once", "log10_chance_that_a_colliding_molecule_reacts_before_it_leaves": {"r²SCAN+rVV10": [-3.6, -3.9, -4.0], "rev-vdW-DF2": [-4.7, -4.7, -4.7], "optB88-vdW": [-2.6, -3.1, -3.4], "HSE06-D3(BJ)": [-2.7, -3.2, -3.4], "spread": [2.1, 1.6, 1.3]}, "log10_rate_per_site_per_second_if_it_were_the_only_reaction": {"r²SCAN+rVV10": [0.6, 0.2, 0.1], "rev-vdW-DF2": [-0.4, -0.5, -0.6], "optB88-vdW": [1.6, 1.0, 0.7], "HSE06-D3(BJ)": [1.5, 1.0, 0.7], "spread": [2.0, 1.5, 1.3]}}, {"equation": "MoO₂Cl₂ → MoOCl₂(H)* + O*, with what it took from the face in brackets"}, {"equation": "O–[C₃H₉Si]* + MoO₂Cl₂ → O–MoOCl₂(O[C₃H₉Si])*, where the inhibitor's group is in square brackets", "note": "By r²SCAN+rVV10 at 250 °C its product mostly falls back, so its rate rests on the assumed further step, and would be higher if that is quicker.", "vibrations": "estimated", "over_its_transition_state_from_the_bound_molecule": {"log10_prefactor_per_second_at_400_C": 13.2, "log10_rate_constant_per_second": {"r²SCAN+rVV10": [-4.1, -0.2, 2.2], "rev-vdW-DF2": [-3.0, 0.6, 2.9], "optB88-vdW": [-3.5, 0.2, 2.6], "HSE06-D3(BJ)": [-5.5, -1.3, 1.3], "spread": [2.5, 1.9, 1.6]}}, "log10_rate_per_site_per_second_if_it_were_the_only_reaction": {"r²SCAN+rVV10": [-11.4, -12.1, -12.5], "rev-vdW-DF2": [-12.5, -12.9, -13.2], "optB88-vdW": [-10.7, -11.5, -12.1], "HSE06-D3(BJ)": [-11.7, -12.3, -12.7], "spread": [1.8, 1.4, 1.1]}}]}, "notes_on_the_results": {"doubts": ["D3's coefficients for Mo switch near these structures, by a step of about 0.11 eV for each such atom, so HSE06-D3(BJ)'s values are less sure."]}}, "run_times": ["annealing of the layer with the learned potential PET-MAD and D3(BJ), 2 runs (120 to 132 atoms): 343 to 360 s each on 16 vCPUs (AMD EPYC).", "search for the precursor's poses on the layer with the learned potential PET-MAD and D3(BJ), 2 runs (125 to 137 atoms): 482 to 643 s each on 16 vCPUs (Intel Xeon).", "search for the precursor's reaction in the layer with the learned potential PET-MAD and D3(BJ), 5 runs (125 to 137 atoms): 1,895 to 2,379 s each on 16 vCPUs (AMD EPYC, Intel Xeon).", "r²SCAN+rVV10 relaxation of a molecule in the DFT code, with the learned potential PET-MAD choosing the steps, 2 runs (2 to 5 atoms): 15 to 22 s each on 8 vCPUs (AMD EPYC).", "r²SCAN+rVV10 single point of a molecule in the DFT code, with a search for lower electronic states, 2 runs (2 to 5 atoms): 16 to 33 s each on 8 vCPUs (AMD EPYC).", "r²SCAN+rVV10 relaxation, with the learned potential PET-MAD choosing the steps, 20 runs (120 to 137 atoms): 32 to 377 s each on 16 vCPUs (AMD EPYC, Intel Xeon).", "anneals by molecular dynamics, and relaxations with a learned potential, and not DFT, 11 runs (125 to 137 atoms): 31 to 138 s each on one shared H100.", "r²SCAN+rVV10 single point, with a search for lower electronic states, 16 runs (120 to 137 atoms): 185 to 1,585 s each on 16 vCPUs (AMD EPYC, Intel Xeon).", "r²SCAN+rVV10 search for a saddle in the DFT code, with the learned potential PET-MAD choosing the steps, 7 runs (125 to 137 atoms): 285 to 3,394 s each on 16 vCPUs (AMD EPYC, Intel Xeon).", "rev-vdW-DF2 single point, with a search for lower electronic states, 2 runs (120 to 132 atoms): 212 to 355 s each on 16 vCPUs (Intel Xeon).", "optB88-vdW single point, with a search for lower electronic states, 2 runs (120 to 132 atoms): 150 to 247 s each on 16 vCPUs (Intel Xeon).", "HSE06-D3(BJ) single point, with a search for lower electronic states, 2 runs (120 to 132 atoms): 834 to 2,276 s each on 16 vCPUs (Intel Xeon).", "rev-vdW-DF2 single point of a molecule in the DFT code, with a search for lower electronic states, 2 runs (2 to 5 atoms): 15 to 16 s each on 8 vCPUs (AMD EPYC).", "optB88-vdW single point of a molecule in the DFT code, with a search for lower electronic states, 2 runs (2 to 5 atoms): 11 to 15 s each on 8 vCPUs (AMD EPYC).", "HSE06-D3(BJ) single point of a molecule in the DFT code, with a search for lower electronic states, 2 runs (2 to 5 atoms): 14 to 23 s each on 8 vCPUs (AMD EPYC).", "rev-vdW-DF2 single points on 5 structures in the DFT code, with a search for lower electronic states (137 atoms): 3,668 s on 16 vCPUs (Intel Xeon).", "optB88-vdW single points on 5 structures in the DFT code, with a search for lower electronic states (137 atoms): 2,641 s on 16 vCPUs (Intel Xeon).", "HSE06-D3(BJ) single points on 5 structures in the DFT code, with a search for lower electronic states (137 atoms): 5,512 s on 16 vCPUs (Intel Xeon).", "rev-vdW-DF2 single points on 8 structures in the DFT code, with a search for lower electronic states (125 atoms): 1,046 s on 16 vCPUs (AMD EPYC).", "optB88-vdW single points on 8 structures in the DFT code, with a search for lower electronic states (125 atoms): 3,311 s on 16 vCPUs (Intel Xeon).", "HSE06-D3(BJ) single points on 8 structures in the DFT code, with a search for lower electronic states (125 atoms): 18,095 s on 16 vCPUs (Intel Xeon).", "r²SCAN+rVV10 force constants by finite differences in the DFT code, 2 runs (120 to 125 atoms): 395 to 636 s each on 16 vCPUs (AMD EPYC, Intel Xeon).", "r²SCAN+rVV10 force constants by finite differences in the DFT code (5 atoms): 143 s on 8 vCPUs (AMD EPYC)."]}